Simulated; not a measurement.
{"material": "amorphous Ge₃₇Se₆₃", "family": "infrared chalcogenide glasses", "design": {"base": "Ge", "second": "Se", "second_percent": 63, "third": null, "third_percent": 0, "fourth": null, "fourth_percent": 0}, "nominal_atomic_percent": {"Ge": 37.0, "Se": 63.0}, "method": "One cell of this glass, which learned potentials quenched from the melt and DFT then relaxed. One cell's values scatter about the glass's. The melts were cooled under a load, which was chosen to bring six trial glasses near their measured densities. So fast a quench leaves more disorder than a real glass has, and the composition may really crystallise or unmix. VASP then calculated the cells in r²SCAN+rVV10 at one k-point, without spin. A cell counts as relaxed if no force is over 0.15 eV/Å. A learned potential proposes how the ions follow a strain or a field, and directions in which it slides are pinned. That can leave one cell's modulus a fifth too high. The moduli are Voigt's averages, an upper bound. Neighbours are counted within 0.4 Å of the sum of their covalent radii but not across four-membered rings, and their means are over the atoms. The mean bond length averages each kind of bond's median. The formation energy is from the elements' crystals and molecules, whose runs had their own cutoff and k-meshes, with no correction. The electrons' responses are plain r²SCAN's. The spectrum is of independent electrons on a finer mesh, with the empty bands raised by HSE06's shift. Tauc's line is fitted where α is 100,000 to 400,000 per cm. The index is at 1550 nm, from that spectrum alone. The index leaves out the defects' absorption, below the Tauc gap or under 0.25 eV in r²SCAN. A nearly gapless cell's index can be a fifth from the others'.", "check_against_measurements": {"summary": "Against measurements on chalcogenide films and glasses, this method's mean error, and its root-mean-square error in a change, were: density 3% low and 4% (32 cases, and 1 with no value); Young's modulus 14% low and 20% (32 cases); index 7% high and 11% (18 cases); dielectric constant κ 4% high and 24% (8 cases, and 2 with no value); Tauc gap 22% low and 29% (27 cases). Over amorphous materials of all sorts, they were 1% high and 2% for 50 bond lengths, and 1% high and 13% for 53 coordination numbers. Between like materials the Tauc gap did no better than predicting no change. There were too few cases to judge dielectric constant κ. No formation energy or thermal conductivity was compared.", "properties": {"density": {"bar": "met", "least_change_taken_as_resolved": "10%"}, "Young's modulus": {"bar": "missed, with an error in a change of 20%, against a bar of 13% and 44% for predicting no change", "least_change_taken_as_resolved": "22%"}, "refractive index": {"bar": "missed, with an error in a change of 11%, against a bar of 3.5% and 22% for predicting no change", "least_change_taken_as_resolved": "13%"}, "mean bond length": {"bar": "missed, with an error in a change of 2.7% among films, against a bar of 2% and 22% for predicting no change", "least_change_taken_as_resolved": "4%"}, "mean coordination number": {"bar": "missed, with an error in a change of 13% (15% among films), against a bar of 10% and 69% for predicting no change", "least_change_taken_as_resolved": "17%"}}, "failed": {"Tauc gap, between like materials": "an error in a change of 29%, against a bar of 9% and 24% for predicting no change"}}, "atoms_in_the_cell": {"Ge": 37, "Se": 63}, "density_g_per_cm3": 4.307, "youngs_modulus_gpa": 19.871, "mean_coordination": 2.7, "mean_bond_length_angstrom": 2.397, "formation_energy_ev_per_atom": -0.192, "bulk_modulus_gpa": 14.536, "shear_modulus_gpa": 7.81, "failures": [], "structure_from_the_learned_potential": {"cubic_cell_side_angstrom": 14.271, "positions_angstrom": {"Ge": [[13.253, 12.044, 4.489], [8.168, 3.199, 4.892], [4.141, 0.487, 14.266], [13.563, 10.928, 1.137], [6.583, 13.327, 9.504], [3.506, 6.388, 10.302], [4.016, 0.803, 7.694], [12.792, 7.517, 1.812], [6.867, 10.327, 10.887], [10.882, 1.59, 13.788], [8.17, 8.179, 13.183], [6.287, 4.471, 3.702], [0.004, 2.658, 14.127], [5.885, 7.791, 4.735], [8.324, 10.307, 4.212], [1.826, 3.685, 11.162], [1.413, 13.097, 6.308], [2.982, 7.821, 7.144], [12.598, 13.489, 8.146], [3.702, 11.508, 8.355], [3.624, 4.087, 12.957], [0.004, 4.748, 2.628], [10.725, 6.304, 9.091], [3.068, 3.115, 2.278], [6.638, 1.356, 2.574], [7.284, 2.433, 8.333], [9.713, 3.144, 1.853], [5.973, 9.748, 1.593], [2.769, 11.25, 0.296], [8.441, 5.049, 10.815], [10.517, 10.242, 13.541], [9.813, 13.147, 11.676], [10.788, 10.863, 6.677], [0.576, 0.79, 9.347], [0.083, 6.572, 9.575], [9.402, 7.503, 6.05], [2.155, 7.978, 1.588]], "Se": [[0.204, 9.291, 2.63], [9.506, 12.139, 5.14], [4.829, 6.013, 12.211], [0.299, 12.714, 9.288], [1.77, 1.633, 7.427], [4.748, 7.643, 8.762], [3.934, 10.794, 2.356], [9.008, 3.458, 7.126], [9.315, 1.251, 12.091], [10.882, 12.022, 8.746], [5.072, 2.162, 12.855], [8.197, 5.799, 13.084], [13.374, 2.628, 2.125], [10.194, 4.095, 3.919], [0.38, 6.122, 0.669], [6.185, 7.506, 2.381], [9.696, 8.496, 0.661], [6.675, 3.553, 10.347], [12.601, 1.444, 8.992], [4.107, 13.113, 6.351], [11.903, 11.957, 2.508], [1.226, 12.492, 3.951], [2.136, 1.166, 1.226], [7.224, 12.666, 11.712], [6.197, 10.043, 5.291], [7.784, 11.206, 2.108], [8.004, 0.809, 4.381], [12.855, 9.917, 13.353], [8.446, 6.952, 9.418], [12.345, 7.815, 9.975], [13.899, 4.461, 10.686], [0.814, 12.565, 0.421], [1.692, 1.319, 11.336], [9.328, 9.269, 7.627], [10.757, 3.959, 14.171], [12.995, 0.766, 13.225], [0.833, 6.692, 7.281], [11.2, 6.112, 6.742], [1.618, 7.706, 10.924], [10.104, 0.835, 1.65], [9.39, 9.448, 11.496], [6.016, 9.266, 13.484], [3.117, 4.296, 9.283], [12.734, 14.01, 5.817], [10.61, 4.231, 10.29], [1.855, 4.121, 4.005], [4.742, 2.275, 3.767], [5.345, 2.62, 6.966], [2.845, 10.09, 6.514], [2.27, 9.163, 13.648], [8.257, 0.28, 8.417], [13.078, 6.217, 3.946], [3.746, 6.817, 5.099], [9.876, 12.426, 14.063], [7.271, 3.417, 1.478], [5.981, 13.857, 1.217], [12.925, 10.16, 5.935], [3.84, 12.739, 12.999], [3.754, 4.901, 0.921], [6.368, 11.234, 8.427], [7.286, 6.381, 6.054], [4.57, 0.246, 9.919], [9.768, 8.415, 3.922]]}}, "structure_relaxed_by_dft": {"cubic_cell_side_angstrom": 14.349, "positions_angstrom": {"Ge": [[13.362, 12.18, 4.652], [8.151, 3.191, 5.018], [4.261, 0.479, 0.025], [13.779, 10.973, 1.254], [6.602, 13.441, 9.67], [3.292, 6.373, 10.394], [4.031, 0.834, 7.827], [12.972, 7.655, 1.857], [7.002, 10.4, 11.003], [10.974, 1.613, 13.96], [8.312, 8.199, 13.293], [6.254, 4.427, 3.827], [0.171, 2.686, 14.135], [5.997, 7.812, 4.745], [8.494, 10.246, 4.164], [1.027, 4.035, 11.062], [1.769, 12.886, 6.589], [3.085, 8.043, 7.141], [12.504, 13.501, 8.21], [3.89, 11.585, 8.26], [3.384, 3.964, 12.974], [0.044, 4.798, 2.596], [10.785, 6.411, 9.146], [3.142, 3.175, 2.273], [6.598, 1.307, 2.726], [7.247, 2.539, 8.51], [9.686, 3.117, 1.955], [6.105, 9.714, 1.586], [2.873, 11.253, 0.27], [8.527, 5.14, 10.942], [10.731, 10.249, 13.619], [9.975, 13.234, 11.757], [10.811, 10.908, 6.707], [0.45, 0.687, 9.454], [14.265, 6.732, 9.187], [9.517, 7.466, 6.057], [2.3, 7.946, 1.478]], "Se": [[0.415, 9.331, 2.69], [9.614, 12.135, 5.064], [4.567, 6.066, 12.328], [0.05, 12.68, 9.408], [1.698, 1.275, 7.377], [4.508, 7.928, 9.03], [4.031, 10.703, 2.32], [8.984, 3.499, 7.246], [9.411, 1.223, 12.25], [10.701, 12.102, 8.771], [5.21, 2.098, 13.028], [7.965, 5.871, 13.161], [13.496, 2.702, 2.017], [10.168, 4.1, 4.02], [0.403, 6.201, 0.642], [6.293, 7.482, 2.387], [9.965, 8.414, 0.598], [6.72, 3.648, 10.536], [12.533, 1.358, 9.081], [4.374, 13.316, 6.358], [12.096, 11.998, 2.59], [1.265, 12.716, 4.189], [2.254, 1.164, 1.261], [7.358, 12.739, 11.844], [6.377, 10.07, 5.278], [7.964, 11.119, 2.036], [8.021, 0.8, 4.515], [13.091, 9.973, 13.512], [8.477, 7.014, 9.5], [12.358, 8.084, 9.744], [13.628, 4.485, 9.028], [0.977, 12.616, 0.625], [1.589, 1.507, 11.265], [9.332, 9.28, 7.56], [10.67, 3.975, 0.001], [13.085, 0.905, 13.23], [0.84, 7.305, 7.031], [11.257, 6.037, 6.81], [1.228, 7.411, 11.023], [10.179, 0.823, 1.749], [9.528, 9.453, 11.574], [6.138, 9.285, 13.563], [2.867, 4.336, 9.382], [12.584, 14.085, 5.893], [10.766, 4.443, 10.5], [1.883, 4.189, 3.985], [4.727, 2.297, 3.907], [5.271, 2.747, 7.192], [3.317, 10.23, 6.262], [2.307, 9.213, 13.629], [8.21, 0.379, 8.553], [13.085, 6.216, 3.891], [3.869, 6.86, 5.195], [10.068, 12.434, 14.132], [7.244, 3.372, 1.617], [5.963, 13.854, 1.418], [13.024, 10.278, 6.085], [3.948, 12.776, 13.116], [3.893, 4.884, 0.895], [6.552, 11.349, 8.549], [7.362, 6.403, 6.1], [4.521, 0.214, 10.065], [9.939, 8.334, 3.918]]}}, "run_times": ["melt and quench on a learned NEP in LAMMPS, and an anneal on PET-MAD-S 1.6, 6 runs (100 atoms): 695 to 2,226 s each on 4 vCPUs (AMD EPYC, Intel Xeon).", "r²SCAN+rVV10 relaxation in VASP, 6 runs (100 atoms): 314 to 1,450 s each on 16 vCPUs (AMD EPYC, Intel Xeon).", "r²SCAN response to a field in VASP, 4 runs (100 atoms): 1,008 to 1,135 s each on 16 vCPUs (Intel Xeon).", "r²SCAN+rVV10 force constants in VASP, 4 runs (100 atoms): 441 to 494 s each on 16 vCPUs (AMD EPYC, Intel Xeon).", "r²SCAN+rVV10 elastic constants in VASP, 6 runs (100 atoms): 695 to 1,020 s each on 16 vCPUs (AMD EPYC, Intel Xeon).", "HSE06 levels in VASP, 4 runs (100 atoms): 159 to 249 s each on 16 vCPUs (AMD EPYC, Intel Xeon).", "r²SCAN optical spectrum in VASP, 4 runs (100 atoms): 367 to 663 s each on 16 vCPUs (AMD EPYC, Intel Xeon)."]}